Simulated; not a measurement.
{"formula": "Ca2LaSiN", "space_group": "P4/mmm", "property": "electric field gradients and quadrupole couplings", "method": {"name": "r²SCAN", "program": "dft", "known_error": "In our tests on 74 crystals, 83 quadrupole couplings of various elements lay typically 10% from the measured ones, and within 25% four times in five, though small ones can be far off."}, "notes": ["The gradients are for atoms at rest. Vzz is the tensor's principal value of largest size. A coupling is the size of eQVzz/h, for the isotope's tabulated quadrupole moment Q (Stone, IAEA, INDC(NDS)-0833, 2021)."], "caution": "Some of these results are doubtful; see the notes after them.", "values": {"sites": {"Ca": {"Vzz_1e21_V_per_m2": -8.57, "asymmetry": 0.01, "isotope": "43Ca", "quadrupole_coupling_size_MHz": 8.45, "highest_NQR_line_MHz": 1.81}, "La": {"Vzz_1e21_V_per_m2": -27.8, "asymmetry": 0.0, "isotope": "139La", "quadrupole_coupling_size_MHz": 139, "highest_NQR_line_MHz": 29.7}, "Si": {"Vzz_1e21_V_per_m2": 0.66, "asymmetry": 0.0}, "N": {"Vzz_1e21_V_per_m2": -2.02, "asymmetry": 0.0, "Vzz_axis": "along c (towards a neighbouring La)", "isotope": "14N", "quadrupole_coupling_size_MHz": 0.997, "highest_NQR_line_MHz": 0.748}}}, "structure": {"cell": {"a": 4.793, "c": 5.008}, "sites": [["Ca", "2e", 0, 0.5, 0.5], ["La", "1a", 0, 0, 0], ["Si", "1c", 0.5, 0.5, 0], ["N", "1b", 0, 0, 0.5]], "relaxed_in": "r²SCAN", "starting_structure": "a calculated one from the Open Quantum Materials Database"}, "ground_state": {"method": "r²SCAN", "program": "dft", "energy_above_hull_meV_per_atom": 0, "magnetic_order": "none"}, "notes_on_the_results": {"notes": ["By Löwdin's projections, N's p orbital along the axis of Vzz holds 1.44 electrons, and the two across it 1.42 each on average. These counts move charge from anions to cations, so they compare only between sites with like neighbours, and to about 0.03 electron. In our tests an imbalance of under 0.2 electron followed the gradient poorly.", "At Ca, La and Si, a coarser mesh of k-points may change the gradient by up to a quarter, or by 0.04 × 10²¹ V/m² where it is small.", "The remaining notes are on the crystal's structure and ground state.", "The ground state's bands, in r²SCAN, touch or overlap only slightly, and that functional can close a real gap."]}, "run_times": {"this_property": ["r²SCAN single point with electric field gradients, 2 runs (5 atoms): 13 s (1,568 k-points) and 23 s (3,528 k-points) on 4 vCPUs (AMD EPYC).", "r²SCAN single point (5 atoms, 768 k-points): 11 s on 4 vCPUs (AMD EPYC).", "Together these used 3.1 vCPU-minutes."]}}